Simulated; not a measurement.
{"formula": "Sc6GeTe3Se2", "space_group": "C2/m", "property": "surface energy and work function", "of": {"face": "(1 0 -1)", "termination": "Sc, with 2 Sc at 0.09 Å beneath it as cut"}, "method": {"name": "r²SCAN on a slab", "program": "dft", "known_error": "In our r²SCAN tests, work functions were 0.2 eV too low on average and up to 0.7 (37 faces of 16 crystals), and five elements' mean surface energies within 21% of measurement; compounds' are untested."}, "notes": ["The surface stress is rough: in our test on one face of a metal, it went from 0.8 to 1.9 N/m with the mesh and the thickness.", "The cut breaks 6.2 Sc–Te (2.96 to 3.04 Å), 4.1 Sc–Sc (3.64 Å), 4.1 Sc–Se (2.75 Å) and 2.1 Sc–Ge (2.65 Å) bonds per nm², for the two new faces together.", "The slab is bare and stoichiometric. A learned potential (PET-OMat) chose its cut and starting positions, from which r²SCAN relaxed it. A reconstruction may have been missed, and no other thickness was tried.", "The values leave out spin–orbit coupling."], "values": {"surface_energy_J_per_m2": 0.52, "work_function_eV": 3.38, "tensile_surface_stress_averaged_over_directions_N_per_m": 1.7, "outer_atoms_move_out_from_slab_middle_A": {"Sc": -0.41}}, "structure": {"cell": {"a": 6.925, "b": 11.98, "c": 7.049, "beta": 109.08}, "sites": [["Sc", "4i", 0.2498, 0, 0.7835], ["Sc", "8j", 0.2326, 0.1615, 0.2151], ["Ge", "2a", 0, 0, 0], ["Te", "2d", 0, 0.5, 0.5], ["Te", "4h", 0, 0.1693, 0.5], ["Se", "4g", 0, 0.3339, 0]], "relaxed_in": "r²SCAN", "starting_structure": "a calculated one from the Alexandria database", "slab": {"atoms": 48, "thickness_A": 11.4, "surface_cell": {"a": 8.11, "b": 11.98, "gamma": 90.0}}}, "ground_state": {"method": "r²SCAN", "program": "dft", "energy_above_hull_meV_per_atom": 14, "magnetic_order": "none"}, "run_times": {"this_property": ["The learned potential PET-OMat, first guess at the structure, which DFT may not use (12 atoms): 10 s on 4 vCPUs (AMD EPYC).", "The learned potential PET-OMat, screening and relaxations of candidate slabs, 3 runs (at most 112 atoms): from 30 s (1 face) to 4.8 min (17 faces) on 16 vCPUs (AMD EPYC), summing to 6.4 min.", "r²SCAN relaxation in a fixed cell, 3 runs (cell with vacuum): from 68 s (48 atoms, 16 k-points, 5 steps) to 2.1 min (48 atoms, 20 k-points, 5 steps) on 16 vCPUs, summing to 4.6 min.", "r²SCAN single point, 6 runs: from 28 s (12 atoms, 704 k-points) to 2.4 min (12 atoms, 690 k-points) on 16 vCPUs, summing to 6.9 min.", "Together these used 4.8 vCPU-hours.", "These runs were for 3 cuts of its faces together."]}}